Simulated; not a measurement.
{"formula": "Lu2SiO5", "space_group": "P2_1/c", "property": "spin–orbit splittings at the band edges", "method": {"name": "r²SCAN with spin–orbit coupling", "program": "dft", "known_error": "In our tests on 11 semiconductors with no atom heavier than tellurium, r²SCAN's split-off energies were typically 5% under the measured ones (in Carrier and Wei, arXiv:cond-mat/0403409), while its gaps are usually too narrow, and its spin splittings have had only one test against measurement (Sakano et al., arXiv:1205.3005)."}, "notes": ["The bands, and so the gap, were made self-consistent with spin–orbit coupling, with no atom moved.", "The crystal has an inversion, which with time reversal keeps every level twofold, so no band's spins are split.", "r²SCAN puts lutetium's filled 4f level too high, so it may form the valence top here or mix into it, where a real crystal's doesn't.", "Coordinates of k are in the reciprocal axes of the conventional cell.", "The remaining notes are on the crystal's structure and ground state.", "A real form can lie above another if it is made at high pressure or temperature. DFT can also misrank two forms, as r²SCAN puts rutile above anatase, and hcp Co above bcc.", "The gap in r²SCAN is typically 20 to 30% too narrow, by our tests."], "caution": "The crystal's structure or ground state is in some doubt; see the notes after the results.", "structure": {"cell": {"a": 9.045, "b": 6.634, "c": 6.611, "beta": 101.49}, "sites": [["Lu", "4e", 0.033, 0.1185, 0.2296], ["Lu", "4e", 0.3555, 0.1411, 0.0073], ["Si", "4e", 0.2978, 0.5967, -0.0004], ["O", "4e", 0.108, 0.1217, 0.9248], ["O", "4e", 0.1151, 0.6456, 0.9763], ["O", "4e", 0.2885, 0.0598, 0.3018], ["O", "4e", 0.3561, 0.0633, 0.6835], ["O", "4e", 0.3994, 0.7039, 0.5028]], "relaxed_in": "r²SCAN", "starting_structure": "a measured one from the Crystallography Open Database"}, "values": {"r²SCAN_gap_without_the_coupling_eV": 5.23, "r²SCAN_gap_with_the_coupling_eV": 5.17, "valence_top_at": "near k = (0.5, 0.44, 0)", "conduction_bottom_at": "Γ", "valence_spin_splitting_meV": 0, "valence_spin_splitting_coefficient_α_eV_Å": 0, "conduction_spin_splitting_meV": 0, "conduction_spin_splitting_coefficient_α_eV_Å": 0}, "measured": ["Measured on Lu2SiO5 (C2/c): optical gap 6.6 eV (8 K)."], "ground_state": {"method": "r²SCAN", "program": "dft", "energy_above_hull_meV_per_atom": 18, "magnetic_order": "none"}, "notes_on_the_results": {"notes": ["Without the coupling, neither edge is a threefold level that lies clear of the other bands, so no split-off energy is given.", "The remaining notes are on the crystal's structure and ground state.", "The crystal lies 18 meV per atom above another structure of this formula, a measured one (COD 2300211) in space group C2/c."]}, "run_times": {"this_property": ["r²SCAN+SOC single point with band energies (32 atoms, 24 k-points, with a search for the band edges over many further k-points): 28 min on 16 vCPUs (AMD EPYC)."]}}